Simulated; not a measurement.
{"formula": "ScAsO4", "space_group": "I4_1/amd", "property": "Seebeck coefficient against doping and temperature", "of": {"carriers": "holes"}, "method": {"name": "Boltzmann equation at a constant relaxation time, on HSE06's bands with spin–orbit coupling, as our own script fitted them to its levels and r²SCAN's", "program": "The DFT code and BoltzTraP2 26.3.1"}, "notes": ["BoltzTraP2 interpolated the bands from 119 k-points that symmetry leaves distinct, and misses further points near the edges by about 1 meV.", "Each mass is that of one parabolic band with as many holes and the same conductivity or Seebeck coefficient.", "The values without an axis are for grains of all orientations side by side.", "While one sign of carrier conducts, the coefficient depends on how the relaxation time changes with energy, and not on its length. The second set of values has scattering in proportion to the density of states, which in doped crystals missed measurements by more, nearly always falling short, and sometimes had the wrong sign.", "Doping only moves the Fermi level in the static crystal's bands, which is crude at 10²¹ per cm³. Phonon drag and polarons are left out, and whether the crystal can be so doped or so heated isn't calculated.", "The remaining notes are on the crystal's structure and ground state.", "The gap in r²SCAN is typically 20 to 30% too narrow, by our tests."], "caution": "Some of these results are doubtful; see the notes after them.", "values": {"net_doping_per_cm3": [1e+18, 1e+19, 1e+20, 1e+21], "seebeck_coefficient_microvolt_per_K": {"300 K": [695, 498, 306, 147], "600 K": [808, 610, 413, 224], "900 K": [860, 661, 463, 269]}, "seebeck_coefficient_with_scattering_by_density_of_states_microvolt_per_K": {"300 K": [608, 410, 217, 77], "600 K": [722, 524, 328, 151], "900 K": [787, 589, 392, 203]}, "seebeck_coefficient_by_axis_microvolt_per_K": {"a": {"300 K": [686, 488, 296, 139], "600 K": [793, 595, 398, 209], "900 K": [844, 646, 448, 254]}, "c": {"300 K": [748, 550, 355, 178], "600 K": [857, 659, 461, 267], "900 K": [898, 699, 501, 303]}}, "conductivity_over_relaxation_time_1e18_per_ohm_m_s": {"300 K": [0.011, 0.11, 1.1, 10], "600 K": [0.0097, 0.097, 0.97, 9.3], "900 K": [0.0085, 0.085, 0.84, 8.2]}, "conductivity_over_relaxation_time_by_axis_1e18_per_ohm_m_s": {"a": {"300 K": [0.014, 0.14, 1.4, 12], "600 K": [0.011, 0.11, 1.1, 10], "900 K": [0.0091, 0.091, 0.9, 8.6]}, "c": {"300 K": [0.005, 0.05, 0.52, 6.4], "600 K": [0.0068, 0.068, 0.68, 7.2], "900 K": [0.0073, 0.073, 0.73, 7.4]}}, "fermi_level_below_the_valence_band_top_eV": {"300 K": [-0.14, -0.08, -0.02, 0.07], "600 K": [-0.35, -0.23, -0.11, 0.03], "900 K": [-0.58, -0.4, -0.22, -0.03]}, "conductivity_mass_in_electron_masses": {"300 K": [2.6, 2.6, 2.6, 2.7], "600 K": [2.9, 2.9, 2.9, 3.0], "900 K": [3.3, 3.3, 3.3, 3.4]}, "seebeck_mass_in_electron_masses": {"300 K": [4.8, 4.8, 4.9, 5.9], "600 K": [5.7, 5.7, 5.7, 5.9], "900 K": [5.7, 5.7, 5.7, 5.7]}, "highest_power_factor_over_relaxation_time_1e10_W_per_m_K2_s": {"300 K": 22, "600 K": 47, "900 K": 59}, "doping_at_that_power_factor_per_cm3": {"300 K": 1e+21, "600 K": 1e+21, "900 K": 1e+21}, "seebeck_coefficient_at_that_power_factor_microvolt_per_K": {"300 K": 147, "600 K": 224, "900 K": 269}, "gap_of_these_bands_eV": 6.0}, "structure": {"origin_choice": 2, "cell": {"a": 6.725, "c": 6.119}, "sites": [["Sc", "4a", 0, 0.75, 0.125], ["As", "4b", 0, 0.25, 0.375], ["O", "16h", 0, 0.0631, 0.1918]], "relaxed_in": "r²SCAN", "starting_structure": "a calculated one from the Materials Project"}, "ground_state": {"method": "r²SCAN", "program": "dft", "energy_above_hull_meV_per_atom": 0, "magnetic_order": "none"}, "notes_on_the_results": {"notes": ["The bands are r²SCAN's, corrected by a fit to HSE06's own levels at 44 k-points. Near the edges the fit misses a point that is left out of it by about 7 meV, on average.", "The bands have a gap of 6.00 eV, against a gap of 4.70 eV in r²SCAN with spin–orbit coupling.", "Within 0.3 eV of their top, the valence bands have maxima at Γ (one valley), at the zone-boundary point k = (0.5, 0, 0.5) (4 valleys, 0.06 eV lower), at a point near k = (0.18, 0, 0.39) (2 valleys, 0.16 eV lower) and at a point near k = (0, 0, 0.45) (2 valleys, 0.17 eV lower). Here k is in the reciprocal axes of the conventional cell. Valleys with a barrier of under 15 meV between them count as one.", "The highest power factor is sought among the dopings of 10¹⁷ to 10²¹ per cm³ that give the coefficient the carriers' own sign, and leave the Fermi level within 0.5 eV of the gap. At 300, 600 and 900 K it is still rising at one of those limits."], "on_the_method": {"known_error": "In our only tests with gaps over 1 eV in r²SCAN, on three oxides and TiCoSb, whose gaps reach 2.2 eV, it fell short of all 14 measured coefficients, typically by a third."}}, "run_times": {"this_property": ["r²SCAN+SOC single point with band energies, 3 runs (12 atoms, 4×4×4 k-mesh): from 10 s (bands at 36 k-points) to 20 s (bands at 100 k-points) on 16 vCPUs (AMD EPYC), summing to 40 s.", "r²SCAN+SOC single point with band energies (12 atoms, 4×4×4 k-mesh, bands at 6 k-points): 14 s on 4 vCPUs (AMD EPYC).", "Gaussian-process model of a hybrid's correction to the bands, 3 runs: 1 to 2 s each on 4 vCPUs (Intel Xeon), summing to 4 s.", "HSE06+SOC single point with band energies, 2 runs (12 atoms, 3×3×3 k-mesh, light settings): 62 s (bands at 17 k-points) and 92 s (bands at 21 k-points) on 16 vCPUs (AMD EPYC).", "BoltzTraP2, band interpolation and Boltzmann transport (12 atoms, 11 bands, 119 irreducible k-points): 8 s on 4 vCPUs (Intel Xeon).", "BoltzTraP2, band interpolation and search for valleys (12 atoms, 11 bands, 119 irreducible k-points): 2 s on 4 vCPUs (Intel Xeon).", "Together these used 54 vCPU-minutes."]}}